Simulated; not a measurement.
{"formula": "MgPd3Au4", "space_group": "C222", "property": "optical response and colour of a metal", "method": {"name": "r²SCAN", "program": "dft", "known_error": "In our tests on 21 metals, its reflectance near 633 nm missed the measured one by 4 percentage points in the median, but by 19 to 28 in copper, TiN and AuAl₂, and in an earlier test by 38 in VN."}, "notes": ["The spectrum is that of independent particles, without local fields or spin–orbit coupling. The free electrons' damping isn't calculated, but taken as 0.1 eV. The transitions between bands are smeared by 0.1 eV, and their lifetimes, which would smooth peaks and dips, are left out.", "A reflectance is a flat surface's at normal incidence, and the colour is that of its mirror reflection in daylight. They and ε are means over polarisations. The film is free-standing and has that mean ε, and the sunlight is AM1.5G. The sphere is far smaller than the wavelength, and a value for a range is a mean over photon energy.", "r²SCAN puts the filled d bands of Au too high, so any transitions from them begin too low, in a true metal by some tenths of an eV.", "The lowest plasmon is taken as the first energy at which ε₁ rises through zero with an ε₂ under 2, or under 5 if that zero is sharp."], "values": {"unscreened_plasma_energy_of_free_electrons_eV": 5.6, "least_unscreened_plasma_energy_over_polarisations_eV": 5.47, "polarisation_of_plasmon_and_onset": "none, as they are those of the mean ε", "lowest_plasmon_eV": null, "interband_onset_eV": null, "reflectance_percent": {"450 nm": 53, "550 nm": 58, "633 nm": 61, "650 nm": 61}, "permittivity_at_633_nm": {"ε1": -7.4, "ε2": 16}, "interband_ε2": {"0.5 eV": 69, "0.75 eV": 34, "1 eV": 29, "1.25 eV": 20, "1.5 eV": 18, "2 eV": 16, "3 eV": 9.8, "5 eV": 5.0}, "plasmonic_quality_−ε1/ε2_at_633_nm": 0.45, "colour_CIELAB": {"L*": 81, "a*": 1, "b*": 5, "C*": 5}, "sunlight_absorbed_by_an_opaque_piece_percent": 34, "daylight_through_a_10_nm_film_percent": 29, "width_of_hyperbolic_range_eV": 0.0, "absorption_of_a_small_sphere_in_water_um2_per_um3": {"400 to 700 nm": 21, "700 to 1350 nm": 5.3}, "mean_interband_ε2_from_800_to_2500_nm": 30}, "structure": {"cell": {"a": 5.707, "b": 7.987, "c": 5.732}, "sites": [["Mg", "2a", 0, 0, 0], ["Pd", "2b", 0, 0.5, 0], ["Pd", "4k", 0.25, 0.25, 0.2482], ["Au", "2c", 0.5, 0, 0.5], ["Au", "2d", 0, 0, 0.5], ["Au", "4k", 0.25, 0.25, 0.7591]], "relaxed_in": "r²SCAN", "starting_structure": "a calculated one from the Alexandria database"}, "ground_state": {"method": "r²SCAN", "program": "dft", "energy_above_hull_meV_per_atom": 17, "magnetic_order": "none"}, "notes_on_the_results": {"notes": ["The free electrons' plasma energy is 5.60 eV (5.7 along a, 5.6 along b and 5.5 along c). The mean ε₁ first rises through zero at 6.08 eV, but with an ε₂ of 4.0 that is too damped to count as a plasmon. With such a loss a zero counts only if its width is under a fifth of its energy, and this one's width is more than that energy. The mean ε has no plasmon up to 24 eV.", "The mean ε₂ of the transitions between bands is already over 1 at 0.3 eV, the lowest energy that is looked at, so no onset is given.", "At 633 nm, depending on the polarisation, it reflects 63% along a, 59% along b and 61% along c, a contrast of 4 points.", "The absorption of a small sphere of it in water has no strong, clear peak between 0.5 and 5 eV, but rises to 86 μm² per μm³ by 5 eV. The sphere's plasmon needs ε₁ near −3.5 and a small ε₂.", "From 5.97 eV to 6.88 eV, ε₁ is negative for one polarisation and positive for another, and that is the widest of several such stretches. But to count as hyperbolic it has to be larger in size than ε₂ in both, and no such range is 0.05 eV wide. Within that stretch it comes nearest at 6.60 eV, where ε is −0.13 + 3.9i along a, 0.28 + 4.0i along b and 0.37 + 4.2i along c."]}, "run_times": {"this_property": ["r²SCAN single point with independent-particle optics (8 atoms, 480 k-points, 240-point k-mesh for the optics, 128 bands, k·p interpolation between the k-points): 1.9 min on 4 vCPUs (AMD EPYC)."]}}